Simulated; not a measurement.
{"formula": "CaY2ZrO6", "space_group": "R3", "property": "point defect", "of": {"defect": "Hf on Y's site", "site": ["Y", "3a", 0, 0, 0.2188]}, "method": {"name": "r²SCAN supercell at one k-point, searched from several starting structures in PBEsol, corrected for its size, and set against HSE06's band edges", "program": "VASP 6.6.1, with our DFT code for the band edges and the permittivity, and pydefect 0.10.1 for the correction"}, "notes": ["Where Hf has a partly filled d or f shell, its levels are less sure, since r²SCAN misplaces such a shell.", "Each charge's spin was chosen at a k-point that splits degenerate levels, and in PBEsol unless another came close there, so a higher one may be the true one. Only the nearest neighbours are listed, so longer bonds may be left out.", "Spin–orbit coupling is left out, though it is strong in the 5d shell of Hf, so any level or spin that involves that shell is less sure.", "The remaining notes are on the crystal's structure and ground state.", "The gap in r²SCAN is typically 20 to 30% too narrow, by our tests."], "caution": "Some of these results are doubtful; see the notes after them.", "values": {"stable_charges": null, "transition_levels": null, "formation_energy_with_fermi_level_at_valence_band_top_eV": null, "formation_energy_with_fermi_level_in_mid_gap_eV": null}, "structure": {"cell": {"a": 5.707, "c": 14.949}, "sites": [["Ca", "3a", 0, 0, 0], ["Y", "3a", 0, 0, 0.2188], ["Y", "3a", 0, 0, 0.7207], ["Zr", "3a", 0, 0, 0.5086], ["O", "9b", 0.01, 0.3697, 0.7807], ["O", "9b", 0.0586, 0.6748, 0.2741]], "relaxed_in": "r²SCAN", "starting_structure": "a calculated one from the Alexandria database"}, "ground_state": {"method": "r²SCAN", "program": "our DFT code", "energy_above_hull_meV_per_atom": 43, "magnetic_order": "none"}, "notes_on_the_results": {"notes": ["Charges from +1 to −3 were calculated, in a supercell of 60 atoms whose images lie 10.0 Å apart. There, at one mean-value k-point, away from Γ, VASP relaxed 21 defect structures with PBEsol, and then, with r²SCAN, the best at each charge that the defect held. A relaxation stops, often at its first step in the second functional, once it is predicted to gain under 4 meV more in the first or 8 meV in the second, and that gain is counted. One that runs out of steps may have up to 50 meV left. The size correction (after Kumagai and Oba) uses a static permittivity of 14.8 to 15.3 by axis. Of two sites it is on the one that is lowest at a charge of +1, by 0.34 eV in PBEsol. Its other charges were started only there, and on another site its levels may differ.", "The band edges are HSE06's, by our DFT code, 6.2 eV apart. Aligned by the mean electrostatic potential, HSE06's valence-band top lies 0.75 eV below r²SCAN's, and its conduction-band bottom 0.30 eV above r²SCAN's, whose gap is 5.17 eV with the supercell's settings. Unless it is said below, a deep level stays put while those edges move, so its depth changes by that edge's shift.", "The defect's levels aren't settled, since at a charge of −3 the whole cell rearranged. Started from the same rearrangement, the perfect supercell gains nothing that matters in PBEsol, so the rearrangement is the defect's own, and reaches too far for this cell.", "The study goes on without counting those runs of the defect, so none of the numbers below is settled. That leaves no calculated state at a charge of −3, though one there may be stable. It may lie far lower, so any formation energy below may be far too high, and any charge beyond those that were calculated is a guess. As the Fermi level rises through the gap, the defect's charge goes from +1 to 0, then −2. (+1/0) lies 5.22 eV above the valence-band top and 1.01 eV below the conduction-band bottom: its electron traps itself on a single Zr (one with 6 O neighbours). That comes from the closed shell's own orbital, counted from the band edge, which avoids the self-interaction that spreads such a carrier. This level moves with that edge, so HSE06's shift is no part of its depth. (0/−2) isn't settled: it comes out 6.10 eV above the valence-band top and 0.13 eV below the conduction-band bottom, but would move towards the trapped electron's level by as much as that one is too deep, divided by its change of charge. The crossing (+1/−2) doesn't depend on that, and lies 5.80 eV above the valence-band top. A missing state could only deepen the donor level.", "At a charge of +1, it has 6 O at 2.04 to 2.21 Å, where Y had 6 O at 2.20 to 2.37 Å. At a charge of −2, with one unpaired electron and 43% of the atoms' spin on one Zr, it has 6 O at 2.03 to 2.25 Å, where Y had 6 O at 2.20 to 2.37 Å. At a charge of 0 the defect has the trapped electron. 68% of its orbital is on one Zr. The Zr's 6 bonds to O, of 2.06 to 2.24 Å, lengthen by between 0.00 and 0.15 Å.", "Formation energy, not settled: −1.44 eV with the Fermi level in mid-gap (−4.55 eV at the valence-band top and 0.41 eV at the conduction-band bottom), under the conditions of growth that favour the defect most, with chemical potentials, counted from the elements at 0 K, of −0.47 eV for Hf and −1.23 eV for Y, in equilibrium with solid Y₂O₃ from the Materials Project, solid CaZrO₃ from the Materials Project, solid ZrO (structure by analogy), solid CaHfO₃ from the Materials Project and solid Y₄Zr₃O₁₂ from the Materials Project. Where the energy is below zero, the defect would form until it had moved the Fermi level. These energies put the crystal 43 meV per atom above its competing phases of other formulas, so it is taken as level with them, which narrows the chemical potentials' range or fixes them.", "At a charge of 0 the defect can capture a hole from the valence-band top, which frees 5.22 eV. Its luminescence isn't settled, since its levels aren't, so these numbers are only for information. The atoms then move, by 1.8 amu^½ Å in mass-weighted distance, and give 1.03 eV to phonons, so the emission peaks at 4.19 eV. Of that relaxation, 0.36 eV is the correction for the cell's size, mostly for the ions' polarisation beyond it. The motion and its forces are only those within the cell. By the forces that set off that motion, the phonons' mean energy is 63 meV, and so the Huang–Rhys factor is 16. That makes the band 0.60 eV wide at half its height in the cold, and 0.66 eV at 300 K. The two states' parabolas cross 4.2 eV up, which is the classical barrier to capture without light. Any error in HSE06's gap passes into these energies.", "These further numbers aren't settled. A state at a charge of −3 isn't counted, since the whole cell rearranged. If it is counted, then by r²SCAN's own states, at +1, 0, −1, −2 and −3, without the trapped one, the uncounted state at a charge of −3 misses being stable by 0.30 eV."], "on_the_method": {"known_error": "Twenty donors' levels were 0.15 eV from measured ones on average, but the seven deeper than 0.1 eV were 0.4 off and the worst 1.4; formation energies were 0.5 eV off for Schottky and Frenkel pairs, nearly all in halides, and a like calculation of neutral oxygen vacancies was 0.8 eV off."}}, "run_times": {"this_property": ["Our DFT code, r²SCAN single point (10 atoms, 4×4×4 k-mesh): 6 s on 4 vCPUs (AMD EPYC).", "Our DFT code, HSE06 single point with band energies (10 atoms, 50 k-points, bands at 6 k-points): 74 s on 16 vCPUs (AMD EPYC).", "Our DFT code, r²SCAN single point with band energies (10 atoms, 5×5×5 k-mesh, bands at 4 k-points): 5 s on 4 vCPUs (AMD EPYC).", "Our DFT code, r²SCAN DFPT Γ-point phonons, permittivity and Born charges with their ground state (10 atoms, 4×4×4 k-mesh, further k-points of its own for the field's response): 19 s on 16 vCPUs (AMD EPYC).", "pydefect, finite-size charge corrections, 28 runs: 2 to 4 s each on 4 vCPUs (AMD EPYC), summing to 63 s.", "Its runs, timed or not, include those on the perfect crystal, and any on an element, but not those behind its hull of competing phases."]}}